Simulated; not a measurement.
{"formula": "NaCoZnH6", "space_group": "P312", "property": "electric field gradients and quadrupole couplings", "method": {"name": "r²SCAN", "program": "dft", "known_error": "In our tests on 74 crystals, 83 quadrupole couplings of various elements lay typically 10% from the measured ones, and within 25% four times in five, though small ones can be far off."}, "notes": ["The gradients are for atoms at rest. Vzz is the tensor's principal value of largest size. A coupling is the size of eQVzz/h, for the isotope's tabulated quadrupole moment Q (Stone, IAEA, INDC(NDS)-0833, 2021).", "Our tests had no ²H.", "The remaining notes are on the crystal's structure and ground state.", "The gap in r²SCAN is typically 20 to 30% too narrow, by our tests."], "values": {"sites": {"Na": {"Vzz_1e21_V_per_m2": -0.53, "asymmetry": 0.0, "Vzz_axis": "along c", "isotope": "23Na", "quadrupole_coupling_size_MHz": 1.34, "highest_NQR_line_MHz": 0.671}, "Co": {"Vzz_1e21_V_per_m2": 2.35, "asymmetry": 0.0, "isotope": "59Co", "quadrupole_coupling_size_MHz": 23.9, "highest_NQR_line_MHz": 5.12}, "Zn": {"Vzz_1e21_V_per_m2": 9.82, "asymmetry": 0.0, "isotope": "67Zn", "quadrupole_coupling_size_MHz": 29.0, "highest_NQR_line_MHz": 8.69}, "H": {"Vzz_1e21_V_per_m2": 1.06, "asymmetry": 0.54, "isotope": "2H", "quadrupole_coupling_size_MHz": 0.074, "highest_NQR_line_MHz": 0.065}}}, "structure": {"cell": {"a": 4.403, "c": 4.864}, "sites": [["Na", "1a", 0, 0, 0], ["Co", "1d", "1/3", "2/3", 0.5], ["Zn", "1f", "2/3", "1/3", 0.5], ["H", "6l", 0.0521, 0.3995, 0.3064]], "relaxed_in": "r²SCAN", "starting_structure": "a calculated one from the Alexandria database"}, "ground_state": {"method": "r²SCAN", "program": "dft", "energy_above_hull_meV_per_atom": 0, "magnetic_order": "none"}, "run_times": {"this_property": ["r²SCAN single point with electric field gradients (9 atoms, 648 k-points): 13 s on 4 vCPUs (Intel Xeon)."]}}